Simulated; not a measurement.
{"formula": "Ca3MgBr8", "space_group": "R-3m", "property": "refractive index and optical absorption", "method": {"name": "r²SCAN+rVV10 by independent particles, moved to HSE06's gap, without excitons, local fields, phonons or spin–orbit coupling", "program": "dft", "known_error": "In our tests on 54 crystals with direct gaps over 1.2 eV, it missed the refractive index measured below the gap by 3% on average, while Abbe numbers were about a quarter too high, and absorption near the edge was often only half the measured."}, "notes": ["Local fields would lower the index and the absorption most for light polarised perpendicular to its layers. In our tests on four layered semiconductors, that index less the one within the layers was 0.2 to 0.6 too high, so a large birefringence may be half the real one, and a small one many times too small or of the wrong sign.", "The onsets rest on HSE06's gap, which is too narrow in such halides, and leave out excitons, which lower a real edge and so take back part of that error. In our tests on five, that gap lay from 1.5 eV under the measured edge of absorption to 0.3 above it.", "The remaining notes are on the crystal's structure and ground state.", "The gap of a halide in r²SCAN+rVV10 is typically 25 to 35% too narrow, by our tests."], "caution": "Some of these results are doubtful; see the notes after them.", "structure": {"cell": {"a": 8.261, "c": 18.808}, "sites": [["Ca", "9d", 0.5, 0, 0.5], ["Mg", "3b", 0, 0, 0.5], ["Br", "6c", 0, 0, 0.2505], ["Br", "18h", 0.1567, 0.8433, 0.5813]], "relaxed_in": "r²SCAN+rVV10", "starting_structure": "a calculated one from the Alexandria database"}, "values": {"refractive_index_at_long_wavelengths": 1.79, "electronic_permittivity": 3.19, "refractive_index_at_589_nm": 1.82, "refractive_index_at_589_nm_by_polarisation": {"across c": 1.83, "along c": 1.8}, "birefringence_at_long_wavelengths": 0.029, "birefringence_at_589_nm": 0.031, "abbe_number": 35, "onset_of_direct_absorption_at_1_per_μm_eV": 5.51, "onset_above_band_gap_eV": 0.34, "onset_of_direct_absorption_at_10_per_μm_eV": 6.36, "direct_absorption_at_589_nm_per_μm": 0, "efficiency_of_an_ideal_solar_cell_0.5_μm_thick_by_direct_absorption_percent": 0.0}, "ground_state": {"method": "r²SCAN+rVV10", "program": "dft", "energy_above_hull_meV_per_atom": 13, "magnetic_order": "none"}, "notes_on_the_results": {"notes": ["Every transition is moved up by 0.63 eV, which makes the least direct gap 5.17 eV, as in HSE06. That is also its band gap.", "The transition across r²SCAN+rVV10's least direct gap, at Γ, is weak: its Kane energy 2|p|²/m is 0.99 eV, as a mean over polarisations (0.00 across c and 3.0 along c). The first transition at that point whose mean Kane energy is 1 eV or more lies 0.34 eV higher.", "Direct absorption that is under 1 per μm, but can still matter in a thick piece, begins at the least direct gap of 5.17 eV.", "Some polarisation reaches 1 per μm at 5.22 eV, and at 5.55 eV all of them do, a spread of 0.33 eV. By axis, it is first reached at 5.55 eV across c and 5.22 eV along c.", "Up to 12 eV, the mean ε₂, smoothed by 0.1 eV, has a peak of 6.2 at 8.6 eV.", "Spin–orbit coupling, which is left out, narrows the band gap by 0.10 eV, and may move the onsets by as much.", "The remaining notes are on the crystal's structure and ground state.", "The crystal's relaxation began in space group C2/m with 12 atoms in the primitive cell, and ended within 0.03 Å of the higher symmetry of space group R-3m."]}, "run_times": {"this_property": ["HSE06 single point with band energies (12 atoms, 16 k-points, bands at 3 k-points): 18 s on 16 vCPUs (AMD EPYC).", "r²SCAN+rVV10 single point with independent-particle optics (12 atoms, 48 k-points, 128 bands, k·p interpolation between the k-points): 65 s on 4 vCPUs (AMD EPYC).", "r²SCAN+rVV10 single point with independent-particle optics (12 atoms, 48 k-points, 1 k-point for the optics, 51 empty bands): 33 s on 4 vCPUs (AMD EPYC).", "Together these used 11 vCPU-minutes."]}}